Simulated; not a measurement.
{"formula": "CsRb2OCl", "space_group": "Amm2", "property": "electric field gradients and quadrupole couplings", "method": {"name": "r²SCAN+rVV10", "program": "dft", "known_error": "In our tests on 74 crystals, 83 quadrupole couplings of various elements lay typically 10% from the measured ones, and within 25% four times in five, though small ones can be far off."}, "notes": ["The gradients are for atoms at rest. Vzz is the tensor's principal value of largest size. A coupling is the size of eQVzz/h, for the isotope's tabulated quadrupole moment Q (Stone, IAEA, INDC(NDS)-0833, 2021). A site's number counts its element's sites in the structure's order."], "caution": "The crystal's structure or ground state is in some doubt; see the notes after the results.", "values": {"sites": {"Cs": {"Vzz_1e21_V_per_m2": -27.6, "asymmetry": 0.21, "isotope": "133Cs", "quadrupole_coupling_size_MHz": 2.29, "highest_NQR_line_MHz": 0.488}, "Rb1": {"Vzz_1e21_V_per_m2": -16.1, "asymmetry": 0.21, "isotope": "87Rb", "quadrupole_coupling_size_MHz": 51.9, "highest_NQR_line_MHz": 26.1}, "Rb2": {"Vzz_1e21_V_per_m2": -13.5, "asymmetry": 0.0, "isotope": "87Rb", "quadrupole_coupling_size_MHz": 43.7, "highest_NQR_line_MHz": 21.9}, "Rb3": {"Vzz_1e21_V_per_m2": -18.5, "asymmetry": 0.08, "isotope": "87Rb", "quadrupole_coupling_size_MHz": 59.7, "highest_NQR_line_MHz": 29.9}, "O": {"Vzz_1e21_V_per_m2": -1.44, "asymmetry": 0.22, "isotope": "17O", "quadrupole_coupling_size_MHz": 0.892, "highest_NQR_line_MHz": 0.265}, "Cl1": {"Vzz_1e21_V_per_m2": 0.94, "asymmetry": 0.19, "Vzz_axis": "along c", "isotope": "35Cl", "quadrupole_coupling_size_MHz": 1.86, "highest_NQR_line_MHz": 0.935}, "Cl2": {"Vzz_1e21_V_per_m2": 0.44, "asymmetry": 0.43, "Vzz_axis": "along b", "isotope": "35Cl", "quadrupole_coupling_size_MHz": 0.869, "highest_NQR_line_MHz": 0.448}}}, "structure": {"cell": {"a": 5.51, "b": 10.499, "c": 11.09}, "sites": [["Cs", "4d", 0, 0.1862, 0], ["Rb", "2a", 0, 0, 0.2919], ["Rb", "2a", 0, 0, 0.6577], ["Rb", "4e", 0.5, 0.2455, 0.2612], ["O", "4d", 0, 0.2369, 0.7526], ["Cl", "2b", 0.5, 0, 0.0688], ["Cl", "2b", 0.5, 0, 0.4803]], "relaxed_in": "r²SCAN+rVV10", "starting_structure": "a calculated one, made by putting other elements into a structure from the Materials Project or the Crystallography Open Database and relaxing it with the learned potential PET-OMat"}, "ground_state": {"method": "r²SCAN+rVV10", "program": "dft", "energy_above_hull_meV_per_atom": 51, "magnetic_order": "none"}, "notes_on_the_results": {"notes": ["By Löwdin's projections, Cl1's p orbital along the axis of Vzz holds 1.89 electrons, and the two across it 1.84 each on average; Cl2's p orbital along the axis of Vzz holds 1.90 electrons, and the two across it 1.92 each on average. These counts move charge from anions to cations, so they compare only between sites with like neighbours, and to about 0.03 electron. In our tests an imbalance of under 0.2 electron followed the gradient poorly.", "The remaining notes are on the crystal's structure and ground state.", "At its size, the gap in r²SCAN+rVV10 is typically 20 to 40% too narrow, by our tests, and can be under half the real one."]}, "run_times": {"this_property": ["r²SCAN+rVV10 single point with electric field gradients (10 atoms, 128 k-points): 37 s on 4 vCPUs (Intel Xeon).", "r²SCAN+rVV10 single point (10 atoms, 128 k-points): 42 s on 4 vCPUs (Intel Xeon).", "Together these used 5.3 vCPU-minutes."]}}